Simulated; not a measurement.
{"formula": "Nb2SiTe4", "space_group": "P2_1/c", "property": "point defect", "of": {"defect": "I on Te's site", "site": ["Te", "4e", 0.1156, 0.733, 0.8808]}, "method": {"name": "r²SCAN+rVV10 supercell at one k-point, searched from several starting structures in PBEsol, corrected for its size, and set against HSE06's band edges", "program": "VASP 6.6.1, with our DFT code for the band edges and the permittivity, and pydefect 0.10.1 for the correction"}, "notes": ["I₂ is taken as no richer than at 1000 K and 1 bar, and all else is at 0 K."], "caution": "Some of these results are doubtful; see the notes after them.", "values": {"host_band_gap_eV": 0.38, "stable_charges": [1, 0], "transition_levels": [{"charges": "+1/0", "above_valence_band_eV": 0.26, "below_conduction_band_eV": 0.12, "kind": "probably a shallow donor"}], "formation_energy_with_fermi_level_at_valence_band_top_eV": {"+1": 1.33, "0": 1.59}, "formation_energy_with_fermi_level_in_mid_gap_eV": 1.52, "growth_for_these_energies": {"favours_the_defect": "most", "chemical_potentials_from_elements_at_0_K_eV": {"I": -1.06, "Te": -0.33}, "in_equilibrium_with": ["I₂ gas at 1000 K and 1 bar", "solid NbSi₂ from the Materials Project", "solid Nb₄SiTe₄ from the Materials Project"]}, "unpaired_electrons": {"+1": 0, "0": 1}}, "structure": {"cell": {"a": 6.36, "b": 7.924, "c": 15.003, "beta": 106.88}, "sites": [["Nb", "4e", 0.1466, 0.0367, 0.2497], ["Nb", "4e", 0.3536, 0.7124, 0.2501], ["Si", "4e", 0.2499, 0.1255, 0.7503], ["Te", "4e", 0.0631, 0.2347, 0.881], ["Te", "4e", 0.1156, 0.733, 0.8808], ["Te", "4e", 0.3845, 0.5176, 0.6188], ["Te", "4e", 0.4362, 0.017, 0.6193]], "relaxed_in": "r²SCAN+rVV10", "starting_structure": "a calculated one from the Materials Project"}, "ground_state": {"method": "r²SCAN+rVV10", "program": "our DFT code", "energy_above_hull_meV_per_atom": 0, "magnetic_order": "none"}, "notes_on_the_results": {"notes": ["Charges from +1 to −1 were calculated, in a supercell of 56 atoms whose images lie 10.2 Å apart. There, at one mean-value k-point, away from Γ, VASP relaxed twelve defect structures with PBEsol, and then, with r²SCAN+rVV10, the best at each charge that the defect held. A relaxation stops, often at its first step in the second functional, once it is predicted to gain under 4 meV more in the first or 8 meV in the second, and that gain is counted. One that runs out of steps may have up to 50 meV left. The size correction (after Kumagai and Oba) uses a static permittivity of 9 to 23 by axis, from our DFT code's perturbation theory with r²SCAN. That functional gives this crystal a direct gap of only 0.41 eV, so the permittivity is a rough one, from a coarse k-mesh that avoids the points of high symmetry. Of three sites it is on the one that is lowest at a charge of +1, by 0.00 and 0.01 eV in PBEsol. Its other charges were started only there, and on another site its levels may differ. Of the four sites that Te has, only three were calculated.", "Aligned by the mean electrostatic potential, HSE06's valence-band top lies 0.13 eV below r²SCAN+rVV10's, and its conduction-band bottom 0.06 eV above r²SCAN+rVV10's, whose gap is 0.19 eV with the supercell's settings. These values leave out spin–orbit coupling, which hardly changes the ground state's gap. Unless it is said below, a deep level stays put while those edges move, so its depth changes by that edge's shift.", "At a charge of 0 the electron has a wide orbital made of the band's own states, so that electron's energy is counted from the conduction-band bottom, and moves with it from r²SCAN to HSE06.", "At a charge of +1, it has 3 Nb at 2.85 to 2.98 Å, 1 Si at 2.88 Å and 1 Te at 3.34 Å, where Te had 1 Si at 2.71 Å, 3 Nb at 2.84 to 2.95 Å and 1 Te at 3.33 Å. At a charge of 0, with one unpaired electron and 60% of the atoms' spin on six Nb, it has 3 Nb at 2.86 to 2.98 Å, 1 Si at 2.90 Å and 1 Te at 3.33 Å, where Te had 1 Si at 2.71 Å, 3 Nb at 2.84 to 2.95 Å and 1 Te at 3.33 Å.", "At a charge of −1 the extra electrons spread widely from each of the search's usual starting structures that settled in PBEsol, whose conduction band lies too low. So four distorted starting structures were relaxed again at a k-point where that band lies 0.37 eV higher. None gave a settled structure with those electrons localised in the gap. A DX centre isn't ruled out.", "With the Fermi level at the valence-band top, the formation energy is 2.06 eV at a charge of −1. By these runs that charge is never stable, and in a larger cell the defect may not keep it.", "The level (+1/0) is probably shallow, since nearly all of its depth is the correction for the cell's size. Only the nearest neighbours are listed, so longer bonds may be left out.", "The remaining notes are on the crystal's structure and ground state.", "The ground state's band edges weren't searched for again with spin–orbit coupling, so its gap with that may be too wide.", "In r²SCAN+rVV10, a gap as narrow as this crystal's is often half the real one, or less."], "on_the_method": {"known_error": "Twenty donors' levels were 0.15 eV from measured ones on average, but the seven deeper than 0.1 eV were 0.4 off and the worst 1.4; formation energies were 0.5 eV off for Schottky and Frenkel pairs, nearly all in halides, and a like calculation of neutral oxygen vacancies was 0.8 eV off."}}, "run_times": {"this_property": ["Our DFT code, r²SCAN single point (28 atoms, 18 k-points): 20 s on 4 vCPUs (AMD EPYC).", "Our DFT code, r²SCAN single point (28 atoms, 60 k-points): 23 s on 16 vCPUs (AMD EPYC).", "Our DFT code, r²SCAN single point with band energies, 2 runs (28 atoms, 36 k-points): 29 s (bands at 26 k-points) and 50 s (bands at 92 k-points) on 16 vCPUs (AMD EPYC).", "Our DFT code, HSE06 single point with band energies, 3 runs (28 atoms, 16 k-points): from 5.5 min (bands at 3 k-points) to 8.8 min (bands at 9 k-points) on 32 vCPUs (AMD EPYC), summing to 23 min.", "Our DFT code, HSE06 single point (28 atoms, 16 k-points): 3.8 min on 32 vCPUs (AMD EPYC).", "Our DFT code, r²SCAN single point with band energies (28 atoms, 30 k-points, bands at 4 k-points): 14 s on 16 vCPUs (AMD EPYC).", "Our DFT code, r²SCAN DFPT permittivity and Born charges with their ground state (28 atoms, 18 k-points): 17 min on 16 vCPUs (AMD EPYC).", "Our DFT code, r²SCAN DFPT Γ-point phonons with their ground state (28 atoms, 18 k-points): 2.8 h on 16 vCPUs (AMD EPYC).", "pydefect, finite-size charge corrections, 12 runs: 2 to 4 s each on 4 vCPUs (AMD EPYC), summing to 39 s.", "Its runs, timed or not, include those on the perfect crystal, and any on an element, but not those behind its hull of competing phases."]}}